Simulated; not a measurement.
{"conductor": "TiSi (FeB type)", "space_group": "Pnma (62)", "shape": "a free-standing (001) film with both faces ending in Si and Ti that, as cut, lies 1.13 Å above the next layer, of Si and Ti", "atoms_in_the_bare_cut's_repeat": "Ti6Si6", "nominal_thickness_nm_at_r²SCAN's_lattice": 0.75, "series": ["The (001) films of TiSi (FeB type) with both faces ending in Si and Ti that, as cut, lies 1.13 Å above the next layer, of Si and Ti", "Conductors' bare films of about 0.7 nm in thickness"], "about": "The ballistic conductance counts the channels that are open along the current, with the atoms at rest. It's the most that this perfect periodic structure could pass, with ideal contacts, and isn't a resistivity: a real line conducts far less once it's longer than a mean free path, and roughness can scatter its surface's states most.", "method": "Plane-wave PAW DFT in VASP, in r²SCAN, PBEsol and RPBE, at 450 eV, with the datasets Si and Ti_pv, about 15 Å of vacuum and no dipole correction. The structure is r²SCAN's, and in PBEsol and RPBE it's scaled evenly to that method's own bulk volume, without being relaxed again. The self-consistent run, which gives the work function, has a Gaussian smearing of 0.06 eV, and k-points that span 60 Å or more. In its fixed potential we took the bands and their slopes at 771 k-points in r²SCAN, on a mesh that is 3 times as fine near the Fermi level. Our own script then continued each level linearly across its cell of that mesh, found the chemical potential at 300 K, and averaged the number of open channels over the electrons' energies. The bulk's values are calculated likewise, along the same direction. The nominal thickness is that of a layer that holds the conductor's atoms at the bulk's mean volume for an atom. The excess energy is at 0 K, over as much of the bulk crystal as its atoms make. 1 fΩ m² is 10⁻¹⁵ Ω m², and one quantum is 77.5 µS.", "structure_found_by": "It's a flat cut through the crystal. It keeps r²SCAN's bulk lattice along its plane, in the shortest repeat. PBEsol relaxed all its atoms, both as cut and from a shaken start with no symmetry. The shaken one ended no lower, to within 5 meV, so r²SCAN then relaxed the other. Longer repeats and other packings weren't searched, so it needn't be the lowest form, and a real film might reconstruct or break up. r²SCAN's relaxation has 0.1 eV of smearing, and k-points that span 40 Å or more. With those it also tried a start with parallel moments and one with mixed signs. No moment of 0.1 μB stayed that lowers the cell by 3 meV, so the final runs start with no spin.", "tests": "Our sums gave free electrons' exact conductance within 1% in one, two and three dimensions, but they can miscount at a node or a small gap, usually upwards, unless the mesh there is very fine. Several metals' bulk conductances are within about 1% of those that a second code, our DFT code, gave by another method, and CoSi's and CuAl2's within 3%. A finer mesh moved most tested bulks' by at most about 1%. In seven films, of Cu, Ru, Mo, NiAl, MoP, CoSi and NbAs, a cutoff of 600 eV, 5 Å more vacuum, denser k-points or a finer mesh for the bands moved r²SCAN's conductance by at most 1.1%, its excess energy by 0.4% and its work function by 0.03 eV (0.7%). ", "lab_check": "The conductance hasn't been checked against measurements. The work functions missed our check, on 24 clean faces of ten elements, in films of 1.5 nm or more, against Derry, Kern and Worth's recommended values (as arXiv:1902.07811 quotes them). On average r²SCAN's were 0.28 eV (5.9%) off, PBEsol's 0.20 eV (4.2%) and RPBE's 0.41 eV (8.7%), mostly too low, where our mark was 5%. Their changes between faces were 38 to 43% off, against a mark of 35%, though about 89% had the right sign.", "doubts": ["Some of these results are doubtful; see the notes after them."], "results": {"r²SCAN": {"ballistic_conductance_along": {"[010]": {"in_quanta_of_2e2_over_h_per_nm_of_width": 2.69, "per_area_of_the_cross_section_per_fOhm_m2": 0.279, "the_bulk's_per_fOhm_m2": 0.251, "over_the_bulk's": 1.11, "quanta_with_the_chemical_potential_shifted_by_eV": {"-0.2": 5.44, "-0.1": 4.6, "+0.1": 2.35, "+0.2": 3.42}, "conductivity_over_the_bulk's_if_all_states_had_one_lifetime": 0.688}, "[100]": {"in_quanta_of_2e2_over_h_per_nm_of_width": 2.05, "per_area_of_the_cross_section_per_fOhm_m2": 0.212, "the_bulk's_per_fOhm_m2": 0.239, "over_the_bulk's": 0.889, "quanta_with_the_chemical_potential_shifted_by_eV": {"-0.2": 3.0, "-0.1": 3.33, "+0.1": 1.65, "+0.2": 2.68}, "conductivity_over_the_bulk's_if_all_states_had_one_lifetime": 0.433}}, "density_of_states_at_the_chemical_potential_per_eV_and_atom_of_the_conductor": 0.562, "the_bulk's_density_of_states": 0.239, "work_function_eV": 3.89, "excess_energy_eV_per_atom": 0.487, "excess_energy_per_nominal_surface_J_m2": 1.98}, "PBEsol": {"lengths_scaled_by": 0.9945, "ballistic_conductance_along": {"[010]": {"in_quanta_of_2e2_over_h_per_nm_of_width": 3.51, "per_area_of_the_cross_section_per_fOhm_m2": 0.366, "the_bulk's_per_fOhm_m2": 0.263, "over_the_bulk's": 1.39, "quanta_with_the_chemical_potential_shifted_by_eV": {"-0.2": 5.49, "-0.1": 4.83, "+0.1": 2.89, "+0.2": 3.16}, "conductivity_over_the_bulk's_if_all_states_had_one_lifetime": 0.811}, "[100]": {"in_quanta_of_2e2_over_h_per_nm_of_width": 3.02, "per_area_of_the_cross_section_per_fOhm_m2": 0.314, "the_bulk's_per_fOhm_m2": 0.254, "over_the_bulk's": 1.24, "quanta_with_the_chemical_potential_shifted_by_eV": {"-0.2": 2.68, "-0.1": 3.8, "+0.1": 1.97, "+0.2": 2.44}, "conductivity_over_the_bulk's_if_all_states_had_one_lifetime": 0.649}}, "density_of_states_at_the_chemical_potential_per_eV_and_atom_of_the_conductor": 0.82, "the_bulk's_density_of_states": 0.261, "work_function_eV": 3.95, "excess_energy_eV_per_atom": 0.521, "excess_energy_per_nominal_surface_J_m2": 2.14}, "RPBE": {"lengths_scaled_by": 1.0103, "ballistic_conductance_along": {"[010]": {"in_quanta_of_2e2_over_h_per_nm_of_width": 2.95, "per_area_of_the_cross_section_per_fOhm_m2": 0.302, "the_bulk's_per_fOhm_m2": 0.252, "over_the_bulk's": 1.2, "quanta_with_the_chemical_potential_shifted_by_eV": {"-0.2": 5.52, "-0.1": 4.73, "+0.1": 2.7, "+0.2": 3.28}, "conductivity_over_the_bulk's_if_all_states_had_one_lifetime": 0.734}, "[100]": {"in_quanta_of_2e2_over_h_per_nm_of_width": 2.33, "per_area_of_the_cross_section_per_fOhm_m2": 0.239, "the_bulk's_per_fOhm_m2": 0.243, "over_the_bulk's": 0.984, "quanta_with_the_chemical_potential_shifted_by_eV": {"-0.2": 2.71, "-0.1": 3.52, "+0.1": 1.88, "+0.2": 2.77}, "conductivity_over_the_bulk's_if_all_states_had_one_lifetime": 0.485}}, "density_of_states_at_the_chemical_potential_per_eV_and_atom_of_the_conductor": 0.708, "the_bulk's_density_of_states": 0.273, "work_function_eV": 3.77, "excess_energy_eV_per_atom": 0.43, "excess_energy_per_nominal_surface_J_m2": 1.71}}, "agreement_on_the_conductance_per_area": {"[010]": {"range_across_methods_as_percent_of_their_mean": 28, "it_is": "above the bulk's in every method"}, "[100]": {"range_across_methods_as_percent_of_their_mean": 40, "it_is": "above the bulk's in some methods, and below it in others"}}, "inside_the_film": {"about": "In r²SCAN. The shares of the conductance along [010] weigh each state by its projections on the atoms' spheres, which favour d orbitals.", "layers": 12, "spacings_of_the_top_layers_in_the_bulk_and_here_A": [[0.082, -0.069], [1.051, 0.887], [0.082, 0.292]], "percent_of_the_conductance_by_layer_from_the_top": [["Ti", 16.6], ["Si", 1.0], ["Si", 1.1], ["Ti", 18.0], ["Ti", 11.6], ["Si", 1.5], ["Si", 1.5], ["Ti", 11.6], ["Ti", 18.0], ["Si", 1.1], ["Si", 1.0], ["Ti", 16.6]]}, "structure_in_r²SCAN": {"repeat_A": [[3.633, 0.0, 0.0], [0.0, 6.5106, 0.0]], "currents'_directions": {"[010]": [1.0, 0.0, 0.0], "[100]": [0.0, -1.0, 0.0]}, "atoms_A": [["Ti", 0.908, -1.328, 7.649], ["Si", 2.725, -3.004, 7.58], ["Si", 2.725, 0.299, 8.467], ["Ti", 0.908, -4.321, 8.758], ["Ti", 2.725, -2.044, 10.075], ["Si", 0.908, -0.227, 10.028], ["Si", 0.908, -3.482, 11.172], ["Ti", 2.725, 1.212, 11.125], ["Ti", 0.908, -1.066, 12.442], ["Si", 2.725, -2.957, 12.733], ["Si", 2.725, 0.251, 13.62], ["Ti", 0.908, -4.583, 13.551]]}, "notes_on_the_results": {"doubts": ["In r²SCAN and RPBE the conductance changes by over half within 0.1 eV of the chemical potential, so a small error in the levels would move it much."]}, "run_times": ["r²SCAN relaxation of a bulk crystal, in VASP, 2 runs (8 atoms): 117 to 236 s each on 16 vCPUs (AMD EPYC).", "r²SCAN bands of a bulk crystal, in VASP (8 atoms): 3,842 s on 32 vCPUs (AMD EPYC).", "PBEsol relaxation of a bulk crystal, in VASP, 2 runs (8 atoms): 34 to 178 s each on 16 vCPUs (Intel Xeon).", "PBEsol bands of a bulk crystal, in VASP (8 atoms): 1,099 s on 32 vCPUs (AMD EPYC).", "RPBE relaxation of a bulk crystal, in VASP, 2 runs (8 atoms): 49 to 155 s each on 16 vCPUs (AMD EPYC, Intel Xeon).", "RPBE bands of a bulk crystal, in VASP (8 atoms): 1,544 s on 32 vCPUs (AMD EPYC).", "PBEsol relaxation of a film, in VASP, 2 runs (12 atoms): 379 to 544 s each on 16 vCPUs (AMD EPYC, Intel Xeon).", "r²SCAN relaxation of a film, in VASP (12 atoms): 1,062 s on 16 vCPUs (Intel Xeon).", "r²SCAN single point of a film, in VASP, 2 runs (12 atoms): 924 to 1,048 s each on 16 vCPUs (AMD EPYC, Intel Xeon).", "r²SCAN bands of a film, in VASP (12 atoms): 4,700 s on 16 vCPUs (AMD EPYC).", "r²SCAN single point of a bulk crystal, in VASP (8 atoms): 549 s on 16 vCPUs (AMD EPYC).", "PBEsol bands of a film, in VASP (12 atoms): 4,260 s on 16 vCPUs (Intel Xeon).", "PBEsol single point of a bulk crystal, in VASP (8 atoms): 243 s on 16 vCPUs (AMD EPYC).", "RPBE bands of a film, in VASP (12 atoms): 4,921 s on 16 vCPUs (AMD EPYC).", "RPBE single point of a bulk crystal, in VASP (8 atoms): 233 s on 16 vCPUs (Intel Xeon)."]}